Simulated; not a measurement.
{"formula": "FeCo3Sb12", "space_group": "R-3", "property": "magnetic moments under pressure", "method": {"name": "r²SCAN, from cells of slightly less and more volume with the shape and atoms relaxed, at 0 K", "program": "dft", "known_error": "In our tests of r²SCAN on three strongly magnetic metals, the net moment's fall with pressure was within 12% of the measured one in two of them, but three times too small in YFe₂, and in 29 crystals whose d ln m/d ln V was 1 or more, another meta-GGA found no magnetic order in half, and typically differed by a factor of two in the rest."}, "notes": ["The values leave out spin–orbit coupling.", "The remaining notes are on the crystal's structure and ground state.", "r²SCAN puts the magnetic metals Cr, Fe and Co too low in energy beside many of their compounds, so one that has been made can seem unstable, most of all where that element is among its competing phases.", "r²SCAN can give a metal moments that are too large, or that the real one lacks, and can choose the wrong order."], "caution": "The crystal's structure or ground state is in some doubt; see the notes after the results.", "structure": {"cell": {"a": 12.892, "c": 7.819}, "sites": [["Fe", "3a", 0, 0, 0], ["Co", "9e", 0.5, 0, 0], ["Sb", "18f", 0.0057, 0.1726, 0.8296], ["Sb", "18f", 0.0592, 0.6088, 0.2837]], "relaxed_in": "r²SCAN", "starting_structure": "a guess, made by putting other elements into another crystal's structure, and relaxing or resizing it with learned potentials"}, "values": {"log_moment_slope_with_log_volume": 3.02, "hydrostatic_bulk_modulus_GPa": 88.1}, "ground_state": {"method": "r²SCAN", "program": "dft", "energy_above_hull_meV_per_atom": 13, "magnetic_order": "antiferromagnetic", "kind_of_order_is_decided_in_this_method": false}, "notes_on_the_results": {"notes": ["With 2% less and more volume (steps of 0.02 in ln V), and the shape and atoms relaxed, in the same magnetic order, the pressure changes by +1.85 and −1.67 GPa, which is a bulk modulus of 88.1 GPa. Each 1% of volume changes a by 0.34% and c by 0.33%.", "The integral of the spin density's size, which is 0.14 μB per atom, changes by −5.57% when squeezed and by +6.50% when stretched, so d ln m/d ln V is 3.02.", "The remaining notes are on the crystal's structure and ground state.", "The magnetic order is undecided, since the lowest states are too close to rank with confidence.", "The ground state's bands, in r²SCAN, touch or overlap only slightly, and that functional can close a real gap."]}, "run_times": {"this_property": ["r²SCAN relaxation in a fixed cell, 5 runs (32 atoms, 128 k-points, spin-polarised): from 72 s (1 step) to 3.9 min (4 steps) on 16 vCPUs (Intel Xeon), summing to 13 min."]}}